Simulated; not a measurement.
{"formula": "LaSe2F", "space_group": "P-1", "property": "band gap", "method": {"name": "HSE06, without phonons or spin–orbit coupling, but for the values that name the coupling", "program": "dft", "known_error": "In our tests on 150 semiconductors to which it gave 1 to 4 eV, HSE06 missed the measured gap by 0.3 eV on average, and was up to about 1 eV too narrow in ionic ones."}, "notes": ["Coordinates of k are in the reciprocal axes of the conventional cell."], "structure": {"cell": {"a": 4.219, "b": 5.843, "c": 8.449, "alpha": 94.98, "beta": 97.52, "gamma": 110.47}, "sites": [["La", "2i", 0.2049, 0.0214, 0.2928], ["Se", "2i", 0.0732, 0.5409, 0.6457], ["Se", "2i", 0.4815, 0.1938, 0.9745], ["F", "2i", 0.315, 0.085, 0.5815]], "relaxed_in": "r²SCAN", "starting_structure": "a calculated one from the Alexandria database"}, "values": {"band_gap_eV": 1.79, "gap_type": "indirect", "valence_top_at": "zone-boundary point k = (0, 0.5, −0.5)", "conduction_bottom_at": "zone-boundary point k = (0.5, −0.5, 0)", "least_direct_gap_eV": 1.86, "least_direct_gap_at": "zone-boundary point k = (0, 0.5, −0.5)", "band_gap_with_spin_orbit_eV": 1.78}, "ground_state": {"method": "r²SCAN", "program": "dft", "energy_above_hull_meV_per_atom": 67, "band_gap_eV": 1.15, "magnetic_order": "none"}, "notes_on_the_results": {"notes": ["The gap with spin–orbit coupling is HSE06's, less the 0.01 eV that the coupling takes from the gap in r²SCAN on this structure."]}, "run_times": {"this_property": ["HSE06 single point with band energies (8 atoms, 105 k-points, bands at 8 k-points): 29 s on 16 vCPUs (AMD EPYC).", "r²SCAN+SOC single point with band energies (8 atoms, 56 k-points, with a search for the band edges over many further k-points): 15 s on 16 vCPUs (AMD EPYC).", "Together these used 12 vCPU-minutes.", "Of these, the runs added for a study of the band edges with spin–orbit coupling (methods run: r²SCAN+SOC) used 4.0 vCPU-minutes.", "A calculation may also rest on runs that weren't added for it."]}}